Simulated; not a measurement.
{"material": "amorphous La₀.₇Al₀.₃O₁.₅ on monolayer WS₂", "family": "amorphous insulators on monolayer channels", "design": {"channel": "WS2", "host": "La", "guest": "Al", "share": 0.3, "nitrogen": 0}, "what": "one periodic stack of amorphous La₀.₇Al₀.₃O₁.₅ and monolayer WS₂, with two interfaces", "formula": "Al13La31W12H8O70S24", "method": "A stack is periodic, with one perfect trigonal prismatic sheet of 12 formula units between the two faces of a film of the insulator. The film was melted and quenched alone by the learned potential PET-MAD, with every mass set to 25 u, and four hydrogens on each face, which extra anions balance (two H₂O in an oxide). Restraints kept it within 21 Å, the anions apart, and each hydrogen on an anion near its face. That potential, with D3's dispersion, laid the sheet on the film and set the stack's height. Then r²SCAN+rVV10 relaxed its atoms for up to about eight steps at Γ, and r²SCAN at one other k-point lined up the sheet and the film's middle by the potentials at their atoms. The insulator's edges are medians over 6 cells of the glass alone, which PET-MAD quenched and r²SCAN relaxed. They are from PBE0 with 1/ε∞ of exact exchange, in one snapshot of PET-MAD's zero-point and 300 K vibrations. The sheet is cut from the 2H crystal, as r²SCAN+rVV10 relaxes that. Its edges are the free sheet's in HSE06, each moved as spin–orbit coupling moves r²SCAN's. The code is our DFT code, but for the crystal, the spin–orbit shifts and the glass's ε∞, which are VASP's.", "check_against_measurements": {"summary": "This method failed its check, against 20 barriers for holes by photoemission on MoS₂ and WS₂ of one or more layers. A change of insulator was 1.31 eV off (root mean square), where 0.5 was allowed and predicting no change gives 1.28. The values were 1.0 eV off, and the worst, one each of TiO₂ and ZnO, 2.5 eV. Three changes of channel on silica were 0.95 eV off, against 0.57. Six conduction edges by internal photoemission were from 0.4 eV too low to 1.4 eV too high. These figures are from before hydrogen was tethered to the anions in the melt. The channel's gap, which the barrier for electrons subtracts, is unchecked, as are the density, the permittivity and the bonds.", "properties": {}}, "caveats": ["The barriers rest on the dipoles of the film's faces, which the potential and the assumed amount of hydrogen set, and the standard errors leave that out. The potential feels no long-range field, and nothing keeps a film unpolarised. So a stack's barriers are for the film's middle, between faces whose own can differ by 2 eV. An insulator that is grown on a sheet may meet it quite differently, and its screening of the sheet's gap isn't included.", "A stack has a gap if r²SCAN gives it over 0.3 eV at its one k-point. The others are averaged in, and the mean is unsound if they are the majority.", "By our own rule, a cell is partly crystallised if its cations' strongest Bragg peak is over half a perfect crystal's. Glassy ones have 0.15 to 0.4 of it, and some lie between.", "The hybrid's gaps of these glasses can miss those of real films by about 2 eV either way. Silica's is 9.9 eV against a measured 8.9 (Afanas'ev and Stesmans, 2000).", "The quick quench leaves defects in some films, such as molecules of water, or silicon with under four anions."], "this_stack": {"electron_barrier_ev": 3.659, "hole_barrier_ev": -0.239, "r2scan_gap_at_one_k_point_ev": 0.765}, "mean_of_all_stacks": {"electron_barrier_ev": 3.271, "hole_barrier_ev": 0.147, "percent_with_a_gap": 100.0}, "partly_crystallised": false, "strongest_bragg_peak_of_the_cations": 0.194, "closest_pair_across_without_hydrogen": {"atoms": "S–O", "angstrom": 2.8}, "hydrogens_on_no_anion": 0, "oxygens_with_two_or_more_hydrogens": 1, "quench_ps": 13.8, "structure_from_learned_potential": {"lattice_angstrom": [[10.97, 0.0, 0.0], [-5.485, 9.5, 0.0], [0.0, 0.0, 26.864]], "sites_fractional": [["W", 0.1933, 0.7174, 0.0516], ["S", 0.8598, 0.3845, 0.9942], ["S", 0.8598, 0.3845, 0.1084], ["W", 0.3598, 0.0491, 0.0518], ["S", 0.0264, 0.7162, 0.9934], ["S", 0.0264, 0.7162, 0.1102], ["W", 0.1932, 0.2169, 0.0516], ["S", 0.859, 0.8826, 0.994], ["S", 0.8622, 0.8847, 0.1107], ["W", 0.3596, 0.5477, 0.053], ["S", 0.0252, 0.2158, 0.9938], ["S", 0.0271, 0.218, 0.1102], ["W", 0.5253, 0.8845, 0.0537], ["S", 0.195, 0.5504, 0.9934], ["S", 0.1937, 0.5508, 0.109], ["W", 0.5261, 0.3829, 0.0522], ["S", 0.1929, 0.0494, 0.9931], ["S", 0.1931, 0.0502, 0.1096], ["W", 0.6957, 0.7165, 0.0536], ["S", 0.3607, 0.384, 0.9934], ["S", 0.3591, 0.3815, 0.1105], ["W", 0.8607, 0.0499, 0.0524], ["S", 0.5292, 0.7193, 0.9985], ["S", 0.5263, 0.716, 0.1115], ["W", 0.6923, 0.2158, 0.0519], ["S", 0.3616, 0.8832, 0.9938], ["S", 0.3575, 0.8829, 0.1107], ["W", 0.8596, 0.5518, 0.0518], ["S", 0.5271, 0.2162, 0.9939], ["S", 0.5264, 0.2161, 0.1105], ["W", 0.0266, 0.8825, 0.0518], ["S", 0.6923, 0.5504, 0.994], ["S", 0.693, 0.5483, 0.1108], ["W", 0.0274, 0.3831, 0.0513], ["S", 0.6922, 0.0484, 0.9951], ["S", 0.6943, 0.0505, 0.1108], ["O", 0.0244, 0.0141, 0.2722], ["Al", 0.4353, 0.2775, 0.7159], ["La", 0.1134, 0.899, 0.7359], ["La", 0.7689, 0.6141, 0.668], ["O", 0.8574, 0.4028, 0.4654], ["O", 0.5287, 0.8263, 0.772], ["O", 0.8398, 0.2414, 0.5754], ["La", 0.0253, 0.4317, 0.8322], ["O", 0.1342, 0.7519, 0.264], ["O", 0.5081, 0.0504, 0.3809], ["O", 0.3439, 0.4729, 0.3466], ["Al", 0.9276, 0.3425, 0.4156], ["O", 0.168, 0.5127, 0.5157], ["La", 0.7815, 0.2263, 0.6689], ["O", 0.0753, 0.1087, 0.7706], ["O", 0.7292, 0.971, 0.6698], ["O", 0.4776, 0.7105, 0.5334], ["Al", 0.1001, 0.3957, 0.2526], ["La", 0.8028, 0.4243, 0.5574], ["O", 0.8569, 0.46, 0.6422], ["O", 0.1116, 0.2366, 0.3392], ["O", 0.8951, 0.8275, 0.8026], ["O", 0.2499, 0.8139, 0.474], ["Al", 0.6372, 0.2276, 0.7822], ["O", 0.3667, 0.4219, 0.5344], ["La", 0.2418, 0.0344, 0.4767], ["O", 0.3777, 0.6441, 0.6901], ["O", 0.3704, 0.561, 0.4431], ["La", 0.191, 0.2947, 0.4236], ["O", 0.5519, 0.2907, 0.5321], ["O", 0.6394, 0.8077, 0.4032], ["O", 0.5664, 0.1017, 0.8305], ["La", 0.77, 0.5735, 0.7983], ["O", 0.8114, 0.0445, 0.8337], ["O", 0.5277, 0.3713, 0.6602], ["O", 0.3398, 0.0951, 0.6995], ["O", 0.6293, 0.1255, 0.7305], ["La", 0.413, 0.5744, 0.7672], ["O", 0.2089, 0.9576, 0.5588], ["La", 0.7578, 0.895, 0.7556], ["O", 0.137, 0.5314, 0.2963], ["La", 0.5621, 0.5684, 0.3974], ["O", 0.9412, 0.6508, 0.727], ["O", 0.8252, 0.0021, 0.3403], ["La", 0.1639, 0.9579, 0.332], ["O", 0.5567, 0.0639, 0.6208], ["O", 0.6789, 0.4773, 0.3549], ["O", 0.092, 0.4871, 0.3952], ["O", 0.5733, 0.5905, 0.8369], ["Al", 0.9642, 0.1205, 0.3049], ["O", 0.6233, 0.5644, 0.4865], ["O", 0.7044, 0.6659, 0.5852], ["O", 0.2948, 0.616, 0.843], ["Al", 0.3391, 0.5506, 0.5067], ["La", 0.4564, 0.8986, 0.6938], ["O", 0.2269, 0.7905, 0.6461], ["O", 0.9397, 0.2316, 0.2639], ["O", 0.4281, 0.3023, 0.4444], ["Al", 0.4888, 0.3906, 0.5027], ["O", 0.9459, 0.2021, 0.4351], ["O", 0.0712, 0.2504, 0.8686], ["La", 0.3763, 0.1369, 0.6121], ["O", 0.5546, 0.326, 0.7658], ["La", 0.1175, 0.583, 0.6915], ["Al", 0.2738, 0.3222, 0.3055], ["O", 0.1182, 0.1457, 0.4966], ["La", 0.0854, 0.2791, 0.5641], ["O", 0.3613, 0.7426, 0.3577], ["La", 0.7695, 0.2361, 0.2137], ["O", 0.9942, 0.1902, 0.6839], ["La", 0.2128, 0.7182, 0.5665], ["O", 0.1957, 0.9434, 0.825], ["O", 0.5883, 0.0357, 0.4874], ["O", 0.0185, 0.7386, 0.3666], ["O", 0.1221, 0.4107, 0.7563], ["O", 0.7489, 0.3869, 0.2603], ["O", 0.1385, 0.0495, 0.4003], ["O", 0.174, 0.4929, 0.6185], ["O", 0.6029, 0.0844, 0.2685], ["Al", 0.907, 0.0205, 0.6549], ["La", 0.6199, 0.2233, 0.4441], ["La", 0.6847, 0.0068, 0.5624], ["O", 0.9186, 0.0385, 0.5903], ["La", 0.592, 0.9323, 0.3288], ["La", 0.4495, 0.8242, 0.4411], ["La", 0.9591, 0.8626, 0.5574], ["O", 0.801, 0.2196, 0.8958], ["O", 0.5528, 0.8898, 0.8869], ["Al", 0.2401, 0.5627, 0.3515], ["O", 0.3431, 0.2086, 0.3099], ["La", 0.0506, 0.0162, 0.848], ["O", 0.9841, 0.6495, 0.5437], ["La", 0.3827, 0.4787, 0.6346], ["Al", 0.6378, 0.6953, 0.5293], ["O", 0.9358, 0.8849, 0.6749], ["La", 0.5693, 0.251, 0.3176], ["La", 0.9047, 0.5267, 0.3231], ["O", 0.2362, 0.3622, 0.2475], ["O", 0.812, 0.3644, 0.7944], ["O", 0.2556, 0.7925, 0.7486], ["O", 0.9959, 0.8478, 0.4727], ["La", 0.0248, 0.6589, 0.4511], ["La", 0.3586, 0.8647, 0.8261], ["O", 0.6559, 0.6507, 0.7338], ["O", 0.9848, 0.621, 0.8488], ["O", 0.7618, 0.867, 0.5099], ["Al", 0.1243, 0.2576, 0.7325], ["O", 0.7968, 0.3067, 0.3708], ["La", 0.4798, 0.657, 0.8922], ["O", 0.3124, 0.3422, 0.7209], ["O", 0.0211, 0.4427, 0.2045], ["O", 0.2423, 0.2484, 0.6135], ["Al", 0.6748, 0.0598, 0.866], ["La", 0.8804, 0.9617, 0.4306], ["H", 0.1214, 0.7458, 0.2284], ["H", 0.1566, 0.6751, 0.273], ["H", 0.0744, 0.4957, 0.176], ["H", 0.0757, 0.0595, 0.2423], ["H", 0.0443, 0.247, 0.9031], ["H", 0.0437, 0.7225, 0.8483], ["H", 0.7664, 0.2651, 0.9174], ["H", 0.8983, 0.1321, 0.8417]]}, "structure_after_r2scan": {"lattice_angstrom": [[10.97, 0.0, 0.0], [-5.485, 9.5, 0.0], [0.0, 0.0, 26.864]], "sites_fractional": [["W", 0.1442, 0.7437, 0.0516], ["S", 0.8103, 0.4092, 0.9938], ["S", 0.812, 0.4099, 0.1108], ["W", 0.3111, 0.0764, 0.0525], ["S", 0.9769, 0.743, 0.9935], ["S", 0.978, 0.7434, 0.1106], ["W", 0.1448, 0.2429, 0.0524], ["S", 0.8098, 0.9087, 0.9939], ["S", 0.8122, 0.9105, 0.1113], ["W", 0.3102, 0.575, 0.0535], ["S", 0.9772, 0.2416, 0.9942], ["S", 0.9775, 0.2425, 0.1101], ["W", 0.4761, 0.9097, 0.0541], ["S", 0.1454, 0.5762, 0.9935], ["S", 0.1433, 0.578, 0.1098], ["W", 0.4772, 0.4094, 0.053], ["S", 0.1445, 0.0762, 0.9938], ["S", 0.1442, 0.0764, 0.1109], ["W", 0.6447, 0.7432, 0.0537], ["S", 0.3118, 0.4104, 0.9941], ["S", 0.31, 0.4083, 0.1117], ["W", 0.8099, 0.0752, 0.0522], ["S", 0.4768, 0.7446, 0.9971], ["S", 0.4769, 0.7418, 0.1124], ["W", 0.6443, 0.2427, 0.0526], ["S", 0.3126, 0.9105, 0.9939], ["S", 0.3078, 0.909, 0.1115], ["W", 0.8113, 0.5764, 0.0525], ["S", 0.4783, 0.2434, 0.9942], ["S", 0.4774, 0.2427, 0.1113], ["W", 0.9775, 0.9098, 0.0523], ["S", 0.6437, 0.5765, 0.9946], ["S", 0.6447, 0.5757, 0.1114], ["W", 0.9776, 0.4094, 0.0519], ["S", 0.6406, 0.0735, 0.9951], ["S", 0.6443, 0.0762, 0.1113], ["O", 0.065, 0.9965, 0.2769], ["Al", 0.4506, 0.2711, 0.7165], ["La", 0.1278, 0.8884, 0.7325], ["La", 0.7792, 0.6024, 0.6678], ["O", 0.8641, 0.3892, 0.4621], ["O", 0.541, 0.8183, 0.7758], ["O", 0.8525, 0.2344, 0.5738], ["La", 0.0524, 0.4404, 0.828], ["O", 0.1565, 0.7401, 0.2657], ["O", 0.5016, 0.0445, 0.3758], ["O", 0.3619, 0.4663, 0.346], ["Al", 0.9355, 0.3256, 0.4139], ["O", 0.1718, 0.5088, 0.5117], ["La", 0.794, 0.2163, 0.6673], ["O", 0.0794, 0.1016, 0.7669], ["O", 0.7443, 0.9615, 0.6718], ["O", 0.4818, 0.7032, 0.531], ["Al", 0.1243, 0.3765, 0.2518], ["La", 0.8093, 0.4116, 0.5563], ["O", 0.8674, 0.4496, 0.6415], ["O", 0.1299, 0.2331, 0.3359], ["O", 0.9102, 0.8246, 0.8037], ["O", 0.2673, 0.8094, 0.4753], ["Al", 0.651, 0.2213, 0.7843], ["O", 0.3707, 0.4156, 0.5322], ["La", 0.2549, 0.0264, 0.4795], ["O", 0.3978, 0.6405, 0.6888], ["O", 0.3779, 0.5528, 0.4406], ["La", 0.2038, 0.2835, 0.4221], ["O", 0.5517, 0.2788, 0.5338], ["O", 0.6528, 0.7994, 0.4021], ["O", 0.5746, 0.0931, 0.8324], ["La", 0.7891, 0.5715, 0.7991], ["O", 0.8193, 0.0385, 0.838], ["O", 0.5442, 0.3663, 0.6615], ["O", 0.3568, 0.0882, 0.7004], ["O", 0.6524, 0.1217, 0.7332], ["La", 0.4322, 0.5685, 0.7653], ["O", 0.2167, 0.9465, 0.5609], ["La", 0.7714, 0.893, 0.757], ["O", 0.1555, 0.5157, 0.2935], ["La", 0.5756, 0.5589, 0.397], ["O", 0.9523, 0.6393, 0.7279], ["O", 0.8432, 0.9853, 0.3364], ["La", 0.2161, 0.9468, 0.3399], ["O", 0.5709, 0.0534, 0.621], ["O", 0.6991, 0.4663, 0.3567], ["O", 0.0972, 0.4738, 0.3912], ["O", 0.5927, 0.5849, 0.8394], ["Al", 0.9906, 0.0981, 0.3032], ["O", 0.6308, 0.5544, 0.4867], ["O", 0.6932, 0.6481, 0.5869], ["O", 0.3129, 0.6052, 0.8441], ["Al", 0.3421, 0.5429, 0.5041], ["La", 0.4717, 0.8917, 0.6939], ["O", 0.2422, 0.788, 0.6477], ["O", 0.9693, 0.2031, 0.2569], ["O", 0.4392, 0.2955, 0.4442], ["Al", 0.4947, 0.3819, 0.503], ["O", 0.9586, 0.1884, 0.433], ["O", 0.0682, 0.2511, 0.8724], ["La", 0.3894, 0.1284, 0.6124], ["O", 0.5691, 0.3195, 0.7669], ["La", 0.1316, 0.5736, 0.6888], ["Al", 0.2969, 0.3149, 0.3055], ["O", 0.1282, 0.136, 0.4961], ["La", 0.0987, 0.2705, 0.5644], ["O", 0.373, 0.7355, 0.3561], ["La", 0.796, 0.2229, 0.2158], ["O", 0.0111, 0.1853, 0.6793], ["La", 0.2264, 0.7129, 0.5672], ["O", 0.21, 0.9399, 0.8224], ["O", 0.6026, 0.0333, 0.4835], ["O", 0.0467, 0.7281, 0.3692], ["O", 0.1337, 0.4029, 0.7529], ["O", 0.785, 0.3835, 0.2582], ["O", 0.1566, 0.0416, 0.3999], ["O", 0.1948, 0.4932, 0.6154], ["O", 0.6241, 0.0752, 0.2662], ["Al", 0.9189, 0.0105, 0.6536], ["La", 0.626, 0.2192, 0.4403], ["La", 0.6969, 0.0007, 0.5593], ["O", 0.9261, 0.0287, 0.589], ["La", 0.6134, 0.9274, 0.3301], ["La", 0.4628, 0.8156, 0.441], ["La", 0.9659, 0.849, 0.5579], ["O", 0.7852, 0.2033, 0.9071], ["O", 0.5644, 0.8854, 0.8937], ["Al", 0.2559, 0.5537, 0.3506], ["O", 0.3682, 0.2049, 0.311], ["La", 0.0685, 0.0203, 0.8439], ["O", 0.9921, 0.6389, 0.5455], ["La", 0.4066, 0.479, 0.6314], ["Al", 0.6407, 0.6841, 0.5291], ["O", 0.9526, 0.8755, 0.6705], ["La", 0.593, 0.2479, 0.3148], ["La", 0.9293, 0.5206, 0.3267], ["O", 0.2685, 0.3557, 0.2459], ["O", 0.8205, 0.3569, 0.804], ["O", 0.2647, 0.7758, 0.7497], ["O", 0.0094, 0.8363, 0.4733], ["La", 0.0428, 0.6445, 0.454], ["La", 0.3664, 0.8538, 0.8251], ["O", 0.6723, 0.6457, 0.7355], ["O", 0.0188, 0.6324, 0.8491], ["O", 0.7688, 0.8537, 0.5097], ["Al", 0.1384, 0.2518, 0.7285], ["O", 0.8036, 0.2823, 0.3684], ["La", 0.4984, 0.6528, 0.8919], ["O", 0.3265, 0.3338, 0.7215], ["O", 0.052, 0.4218, 0.1998], ["O", 0.2623, 0.2467, 0.6132], ["Al", 0.6803, 0.0514, 0.869], ["La", 0.8981, 0.9488, 0.4305], ["H", 0.168, 0.7607, 0.2306], ["H", 0.1779, 0.6611, 0.2725], ["H", 0.0704, 0.5169, 0.2004], ["H", 0.1282, 0.0494, 0.2502], ["H", 0.0163, 0.2398, 0.9029], ["H", 0.0665, 0.7326, 0.8413], ["H", 0.762, 0.2746, 0.8984], ["H", 0.905, 0.1295, 0.844]]}, "definitions": "The barrier for holes is the channel's valence edge less the insulator's, and that for electrons is the insulator's conduction edge less the channel's. By our own rule, the glass's valence edge passes over one filled level for every 20 anions, which in oxides usually puts it 0.2 to 0.7 eV under the highest, and with nitrogen can put it further. Its conduction edge passes over up to as many empty levels that are spread over fewer than ten atoms.", "run_times": ["r²SCAN and HSE06 on the channel in our DFT code, 2 runs (3 to 12 atoms): 22 to 28 s each on 16 vCPUs (AMD EPYC, Intel Xeon).", "melt, quench and vibrations of the glass with PET-MAD, 6 runs (100 atoms): 1,392 to 1,941 s each on 4 vCPUs (AMD EPYC).", "r²SCAN relaxation of the glass in our DFT code, 6 runs (100 atoms): 110 to 1,092 s each on 16 vCPUs (AMD EPYC, Intel Xeon).", "levels of the glass in our DFT code, once with HSE06 and twice with dielectric-dependent PBE0, 6 runs (100 atoms): 223 to 820 s each on 16 vCPUs (AMD EPYC, Intel Xeon).", "melt and quench of the film with PET-MAD, 16 runs (122 atoms): 1,803 to 2,709 s each on 4 vCPUs (AMD EPYC).", "relaxation of the sheet on the film with PET-MAD and D3, 16 runs (158 atoms): 371 to 807 s each on 4 vCPUs (AMD EPYC).", "r²SCAN+rVV10 relaxation of the stack in our DFT code, 16 runs (158 atoms): 86 to 162 s each on 16 vCPUs (AMD EPYC)."]}